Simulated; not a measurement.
{"series": "TiBr4* + AlH2* → AlH2Br* + TiBr3*, on the clean faces of conductors", "what_changes": "the face", "about": "These values are gathered from the members' own records, and the series may have further members that aren't given here. A pair of members is compared in the methods that have both. The methods disagree on it if two put it in opposite orders, each by more than any stated margin, and it's otherwise too close to tell if one is within that margin. Signs are counted likewise. A percentage is null where the mean size is within the margin. Agreement between methods doesn't show that they're right.", "quantities": [{"quantity": "the reaction's energy, in eV", "methods_and_checks": ["Plane-wave PAW DFT. rev-vdW-DF2 made the structures and vibrations, from starts that learned potentials proposed, and r²SCAN+rVV10, optB88-vdW and RPBE are single points on those structures. optB88-vdW is close kin to rev-vdW-DF2, so their agreement shows little, and RPBE has no dispersion, so it binds large fragments too weakly. A star marks what is adsorbed. Each fragment is alone in its cell on a clean face, where a film that grows is crowded and rough. Energies are electronic, with no zero-point energy unless they say so. Against 9 binding energies of H, O and small molecules on Ru, Rh and Ir, derived from measurements, the mean absolute error was 0.33 eV (29% of the mean size) in rev-vdW-DF2, 0.49 (43%) in r²SCAN+rVV10, 0.33 (29%) in optB88-vdW and 0.29 (25%) in RPBE. In rev-vdW-DF2, all of them were too strong. RPBE's error is mostly that of NH₃ and two alkanes, which it binds too weakly or not at all. In rev-vdW-DF2, 7 differences between them of over 0.2 eV (0.61 on average) were 25% off, and 100% had the right sign. So rev-vdW-DF2 missed our pass mark (0.2 eV and 25%, with differences under 50% off and 85% right in sign). Trends between faces are barely tested. No measured case had a halogen, a precursor or a large ligand, or was on Mo or a compound. In all 26 whole reactions that were checked against tabulated enthalpies (of metal halides, carbonyls and RuO₄), all four methods put the way from the gaseous precursor to the film too far uphill, by a mean 1.6 to 1.9 eV a molecule (47% to 57% of the mean size). Their spread doesn't show this error, and how it's shared among the steps is unknown."], "members": [{"member": "Al₃Ti(110)", "note": "TiBr4* has a moment in r²SCAN+rVV10 that differs from rev-vdW-DF2's by over 2 μB, so that energy may include the slab's own magnetism. TiBr4* had the program's warning on its electronic state: unconfirmed state. TiBr3* has a moment in r²SCAN+rVV10 that differs from rev-vdW-DF2's by over 2 μB, so that energy may include the slab's own magnetism. TiBr3* had the program's warning on its electronic state: unconfirmed state.", "rev-vdW-DF2": -0.06, "r²SCAN+rVV10": -0.17, "optB88-vdW": -0.07, "RPBE": -0.26}, {"member": "γ-TiAl(110)", "note": "AlH2Br* is 0.13 eV higher in rev-vdW-DF2 in the lowest pose found with no bond past the usual limit. TiBr3* has a moment, but r²SCAN+rVV10 would make the whole slab a magnet. So that method ran without spin, and its energy includes rev-vdW-DF2's change with spin, of -0.00 eV. TiBr3* has a moment in RPBE that differs from rev-vdW-DF2's by over 2 μB, so that energy may include the slab's own magnetism.", "rev-vdW-DF2": -0.15, "r²SCAN+rVV10": -0.14, "optB88-vdW": -0.13, "RPBE": -0.27}], "agreement": {"margin": 0.05, "all methods but RPBE": {"on_each_member's_sign": {"agree": 2, "disagree": 0}, "on_each_pair's_order": {"agree": 0, "disagree": 0, "too_close_to_tell": 1}}, "all methods": {"on_each_member's_sign": {"agree": 2, "disagree": 0}, "on_each_pair's_order": {"agree": 0, "disagree": 0, "too_close_to_tell": 1}}, "r²SCAN+rVV10 against rev-vdW-DF2": {"on_each_member's_sign": {"agree": 2, "disagree": 0}, "on_each_pair's_order": {"agree": 0, "disagree": 0, "too_close_to_tell": 1}, "mean_difference": -0.05, "mean_absolute_difference_as_percent_of_the_mean_size": 57.1, "mean_absolute_difference_in_changes_between_members_as_percent_of_their_mean_size": 133.3}, "optB88-vdW against rev-vdW-DF2": {"on_each_member's_sign": {"agree": 2, "disagree": 0}, "on_each_pair's_order": {"agree": 1, "disagree": 0}, "mean_difference": 0.005, "mean_absolute_difference_as_percent_of_the_mean_size": 14.3, "mean_absolute_difference_in_changes_between_members_as_percent_of_their_mean_size": 33.3}, "RPBE against rev-vdW-DF2": {"on_each_member's_sign": {"agree": 2, "disagree": 0}, "on_each_pair's_order": {"agree": 0, "disagree": 0, "too_close_to_tell": 1}, "mean_difference": -0.16, "mean_absolute_difference_as_percent_of_the_mean_size": 152.4, "mean_absolute_difference_in_changes_between_members_as_percent_of_their_mean_size": 88.9}}}, {"quantity": "the barrier, as the rise from the reactants to the highest of them, the top and the products, in eV", "methods_and_checks": ["Plane-wave PAW DFT. rev-vdW-DF2 made the structures and vibrations, from starts that learned potentials proposed, and r²SCAN+rVV10, optB88-vdW and RPBE are single points on those structures. optB88-vdW is close kin to rev-vdW-DF2, so their agreement shows little, and RPBE has no dispersion, so it binds large fragments too weakly. A star marks what is adsorbed. Each fragment is alone in its cell on a clean face, where a film that grows is crowded and rough. Energies are electronic, with no zero-point energy unless they say so. Against 15 barriers of small molecules on Ru, Rh, Ir and NiAl, derived from measurements (three are those of functionals that match molecular beams, one of them RPBE), the mean absolute error was 0.41 eV (46% of the mean size) in rev-vdW-DF2, 0.50 (55%) in r²SCAN+rVV10, 0.35 (39%) in optB88-vdW and 0.16 (18%) in RPBE. On average rev-vdW-DF2 put the 7 from the gas 0.56 eV (77%) too low, the 5 splittings on the surface 0.29 eV (31%) too low and the 3 recombinations 0.28 eV (22%) too high. In rev-vdW-DF2, 29 differences between them of over 0.2 eV (0.87 on average) were 58% off, and 86% had the right sign. So rev-vdW-DF2 missed our pass mark (0.2 eV and 25%, with differences under 50% off and 85% right in sign). RPBE met it. Trends between faces are barely tested. No measured case had a halogen, a precursor or a large ligand, or was on Mo or a silicide. In all 26 whole reactions that were checked against tabulated enthalpies (of metal halides, carbonyls and RuO₄), all four methods put the way from the gaseous precursor to the film too far uphill, by a mean 1.6 to 1.9 eV a molecule (47% to 57% of the mean size). Their spread doesn't show this error, and how it's shared among the steps is unknown."], "members": [{"member": "Al₃Ti(110)", "note": "TiBr4* has a moment in r²SCAN+rVV10 that differs from rev-vdW-DF2's by over 2 μB, so that energy may include the slab's own magnetism. TiBr4* had the program's warning on its electronic state: unconfirmed state. TiBr3* has a moment in r²SCAN+rVV10 that differs from rev-vdW-DF2's by over 2 μB, so that energy may include the slab's own magnetism. TiBr3* had the program's warning on its electronic state: unconfirmed state. The top has a moment in r²SCAN+rVV10 that differs from rev-vdW-DF2's by over 2 μB, so that energy may include the slab's own magnetism.", "rev-vdW-DF2": 0.22, "r²SCAN+rVV10": 0.18, "optB88-vdW": 0.22, "RPBE": 0.21}, {"member": "γ-TiAl(110)", "note": "AlH2Br* is 0.13 eV higher in rev-vdW-DF2 in the lowest pose found with no bond past the usual limit. TiBr3* has a moment, but r²SCAN+rVV10 would make the whole slab a magnet. So that method ran without spin, and its energy includes rev-vdW-DF2's change with spin, of -0.00 eV. TiBr3* has a moment in RPBE that differs from rev-vdW-DF2's by over 2 μB, so that energy may include the slab's own magnetism.", "rev-vdW-DF2": 0.27, "r²SCAN+rVV10": 0.27, "optB88-vdW": 0.28, "RPBE": 0.31}], "agreement": {"margin": 0.05, "all methods but RPBE": {"on_each_member's_sign": {"agree": 2, "disagree": 0}, "on_each_pair's_order": {"agree": 0, "disagree": 0, "too_close_to_tell": 1}}, "all methods": {"on_each_member's_sign": {"agree": 2, "disagree": 0}, "on_each_pair's_order": {"agree": 0, "disagree": 0, "too_close_to_tell": 1}}, "r²SCAN+rVV10 against rev-vdW-DF2": {"on_each_member's_sign": {"agree": 2, "disagree": 0}, "on_each_pair's_order": {"agree": 0, "disagree": 0, "too_close_to_tell": 1}, "mean_difference": -0.02, "mean_absolute_difference_as_percent_of_the_mean_size": 8.2, "mean_absolute_difference_in_changes_between_members_as_percent_of_their_mean_size": 80.0}, "optB88-vdW against rev-vdW-DF2": {"on_each_member's_sign": {"agree": 2, "disagree": 0}, "on_each_pair's_order": {"agree": 0, "disagree": 0, "too_close_to_tell": 1}, "mean_difference": 0.005, "mean_absolute_difference_as_percent_of_the_mean_size": 2.0, "mean_absolute_difference_in_changes_between_members_as_percent_of_their_mean_size": 20.0}, "RPBE against rev-vdW-DF2": {"on_each_member's_sign": {"agree": 2, "disagree": 0}, "on_each_pair's_order": {"agree": 0, "disagree": 0, "too_close_to_tell": 1}, "mean_difference": 0.015, "mean_absolute_difference_as_percent_of_the_mean_size": 10.2, "mean_absolute_difference_in_changes_between_members_as_percent_of_their_mean_size": 100.0}}}]}